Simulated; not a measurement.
{"formula": "Zn2Ti3O8", "space_group": "C2/m", "property": "surface energy and band edges", "of": {"face": "(1 0 0)", "termination": "Zn, with 4 O at 0.72 Å beneath it as cut"}, "method": {"name": "r²SCAN on a slab, with HSE06 for the band edges that are marked so", "program": "dft", "known_error": "In our tests on ten faces, ionisation energies were on average 0.4 eV off in HSE06 and 0.8 in r²SCAN, and up to 1.1 and 1.7 too low (MgO), and seven faces' affinities 0.3 and 0.4 eV off on average, and up to 0.9 and 1.2; the surface energy is untested."}, "notes": ["The cut breaks 6.6 Zn–O (1.96 Å) bonds per nm², for the two new faces together.", "The slab is bare and stoichiometric. A learned potential (PET-OMat) chose its cut and starting positions, from which r²SCAN relaxed it, with its middle held. A reconstruction may have been missed.", "The remaining notes are on the crystal's structure and ground state.", "The gap in r²SCAN is typically 20 to 30% too narrow, by our tests."], "structure": {"cell": {"a": 10.193, "b": 5.997, "c": 5.074, "beta": 111.5}, "sites": [["Zn", "4i", 0.3157, 0, 0.846], ["Ti", "2a", 0, 0, 0], ["Ti", "4h", 0, 0.2661, 0.5], ["O", "4i", 0.1112, 0, 0.7495], ["O", "4i", 0.3898, 0, 0.2744], ["O", "8j", 0.1062, 0.2319, 0.2573]], "relaxed_in": "r²SCAN", "starting_structure": "a calculated one from the Alexandria database", "slab": {"atoms": 65, "thickness_A": 23.7, "surface_cell": {"a": 5.07, "b": 6.0, "gamma": 90.0}}}, "values": {"surface_energy_J_per_m2": 0.52, "ionisation_energy_eV": 6.89, "electron_affinity_eV": 4.17, "ionisation_energy_hse06_eV": 7.62, "electron_affinity_hse06_eV": 3.68, "gap_at_face_eV": 2.72, "tensile_surface_stress_averaged_over_directions_N_per_m": -0.5, "outer_atoms_move_out_from_slab_middle_A": {"Zn": -0.41}}, "ground_state": {"method": "r²SCAN", "program": "dft", "energy_above_hull_meV_per_atom": 47, "magnetic_order": "none"}, "notes_on_the_results": {"notes": ["The remaining notes are on the crystal's structure and ground state.", "The crystal lies 47 meV per atom above another structure of this formula, one from the Materials Project in space group P4_332."]}, "run_times": {"this_property": ["The learned potential PET-OMat, first guess at the structure, which DFT may not use (13 atoms): 7 s on 4 vCPUs (AMD EPYC).", "The learned potential PET-OMat, screening and relaxations of candidate slabs, 3 runs (at most 128 atoms): from 1.8 min (1 face) to 7.5 min (14 faces) on 16 vCPUs (AMD EPYC), summing to 11 min.", "r²SCAN relaxation in a fixed cell, 6 runs (cell with vacuum): from 14 s (39 atoms, 12 k-points, 5 steps) to 36 s (78 atoms, 9 k-points, 7 steps) on 16 vCPUs (AMD EPYC), summing to 2.5 min.", "r²SCAN single point, 8 runs (cell with vacuum): from 11 s (39 atoms, 9 k-points) to 30 s (78 atoms, 12 k-points) on 16 vCPUs (AMD EPYC), summing to 2.3 min.", "r²SCAN single point, 4 runs: from 11 s (13 atoms, 80 k-points) to 21 s (39 atoms, 9 k-points, cell with vacuum) on 4 vCPUs (AMD EPYC), summing to 57 s.", "r²SCAN single point with band energies, 3 runs (cell with vacuum): from 35 s (52 atoms, 16 k-points, bands at 38 k-points) to 67 s (78 atoms, 12 k-points, bands at 29 k-points) on 16 vCPUs (AMD EPYC), summing to 2.5 min.", "r²SCAN single point with band energies, 2 runs (13 atoms, bands at 1 k-point): 8 s (48 k-points) and 9 s (64 k-points) on 4 vCPUs (AMD EPYC).", "HSE06 single point with band energies (13 atoms, 64 k-points, bands at 1 k-point): 21 s on 16 vCPUs (AMD EPYC).", "HSE06 single point, 3 runs (cell with vacuum): from 34 s (39 atoms, 9 k-points) to 71 s (52 atoms, 6 k-points) on 16 vCPUs, summing to 2.7 min.", "Together these used 5.8 vCPU-hours.", "These runs were for 3 cuts of its faces together."]}}